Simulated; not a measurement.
{"formula": "Na2AuSb", "space_group": "Cmcm", "property": "electric field gradients and quadrupole couplings", "method": {"name": "r²SCAN+rVV10", "program": "dft", "known_error": "These runs use's own PAW data, which differ from the ground state's."}, "notes": ["The gradients are for atoms at rest. Vzz is the tensor's principal value of largest size. A coupling is the size of eQVzz/h, for the isotope's tabulated quadrupole moment Q (Stone, IAEA, INDC(NDS)-0833, 2021).", "Spin–orbit coupling is left out, which can move the gradients at and beside Au and Sb. In our tests it moved some heavy elements' by next to nothing, and Bi's in Bi₂Se₃ by over half.", "The remaining notes are on the crystal's structure and ground state.", "Without spin–orbit coupling, a narrow gap in r²SCAN+rVV10 of a compound of Sb, Te, Hg or Tl can be too wide as well as too narrow.", "With spin–orbit coupling a gap in r²SCAN+rVV10 is usually too narrow, so it needn't be nearer the real one than the gap without."], "structure": {"cell": {"a": 9.181, "b": 7.519, "c": 5.82}, "sites": [["Na", "8g", 0.1784, 0.3365, 0.25], ["Au", "4a", 0, 0, 0], ["Sb", "4c", 0, 0.7019, 0.25]], "relaxed_in": "r²SCAN+rVV10", "starting_structure": "a measured one from the Crystallography Open Database"}, "values": {"sites": {"Na": {"Vzz_1e21_V_per_m2": -0.5, "asymmetry": 0.09, "isotope": "23Na", "quadrupole_coupling_size_MHz": 1.26, "highest_NQR_line_MHz": 0.629}, "Au": {"Vzz_1e21_V_per_m2": -40.5, "asymmetry": 0.57, "Vzz_axis": "towards a neighbouring Sb", "isotope": "197Au", "quadrupole_coupling_size_MHz": 535, "highest_NQR_line_MHz": 282}, "Sb": {"Vzz_1e21_V_per_m2": -13.8, "asymmetry": 0.27, "isotope": "121Sb", "quadrupole_coupling_size_MHz": 181, "highest_NQR_line_MHz": 53.5}}}, "ground_state": {"method": "r²SCAN+rVV10", "program": "dft", "energy_above_hull_meV_per_atom": 0, "magnetic_order": "none"}, "notes_on_the_results": {"notes": ["By Löwdin's projections in the DFT code, Au's d orbitals hold 9.78 electrons, and dxy + dx²−y² − (dxz + dyz)/2 − dz² is +0.13, with z along the axis of Vzz. These counts move charge from anions to cations, so they compare only between sites with like neighbours, and to about 0.03 electron. A positive imbalance makes Vzz more positive, but uneven p orbitals, which aren't counted, often outweigh it.", "The gradient at Au is less sure than the known error says. Those of linear gold(I) were 11 to 38% too small, and those of square-planar gold(III) up to 1.9 mm/s off, most of all where the measured one is near zero."]}, "run_times": {"this_property": ["r²SCAN+rVV10 single point with electric field gradients (8 atoms, 192 k-points): 14 s on 4 vCPUs (Intel Xeon).", "r²SCAN+rVV10 single point (8 atoms, 192 k-points): 13 s on 4 vCPUs (AMD EPYC).", "Together these used 1.8 vCPU-minutes."]}}